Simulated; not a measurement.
{"formula": "BaAsSe3", "space_group": "P2_1/c", "property": "point defect", "of": {"defect": "Br on Se's site", "site": ["Se", "4e", 0.1269, 0.1938, 0.9536]}, "method": {"name": "r²SCAN+rVV10 supercell at one k-point, searched from several starting structures in PBEsol, corrected for its size, and set against HSE06's band edges", "program": "VASP 6.6.1, with our DFT code for the band edges and the permittivity, and pydefect 0.10.1 for the correction"}, "notes": ["Charges from +1 to −1 were calculated, in a supercell of 60 atoms whose images lie 10.9 Å apart. There, at one mean-value k-point, away from Γ, VASP relaxed 13 defect structures with PBEsol, and then, with r²SCAN+rVV10, the best at each charge that the defect held. A relaxation stops, often at its first step in the second functional, once it is predicted to gain under 4 meV more in the first or 8 meV in the second, and that gain is counted. One that runs out of steps may have up to 50 meV left. The size correction (after Kumagai and Oba) uses a static permittivity of 9.6 to 11.0 by axis. Of three sites it is on the one that is lowest at a charge of +1, by 0.00 and 0.09 eV in PBEsol. Its other charges were started only there, and on another site its levels may differ.", "Br₂ is taken as no richer than at 1000 K and 1 bar, and all else is at 0 K.", "The remaining notes are on the crystal's structure and ground state.", "The gap in r²SCAN+rVV10 is typically 20 to 30% too narrow, by our tests."], "caution": "Some of these results are doubtful; see the notes after them.", "values": {"host_band_gap_eV": 2.42, "stable_charges": [1, -1], "further_charges_may_be_stable": true, "transition_levels": [{"charges": "+1/-1", "above_valence_band_eV": 1.18, "below_conduction_band_eV": 1.23}], "formation_energy_with_fermi_level_at_valence_band_top_eV": {"+1": 0.08, "0": 1.26, "-1": 2.44}, "formation_energy_with_fermi_level_in_mid_gap_eV": 1.24, "growth_for_these_energies": {"favours_the_defect": "most", "chemical_potentials_from_elements_at_0_K_eV": {"Br": -1.26, "Se": 0.0}, "in_equilibrium_with": ["the phases into which the crystal would decompose, in its place", "elemental Se", "solid Ba₂As₂Se₅ from the Materials Project", "solid As₂Se₃ from the Materials Project", "solid BaBr₂ from the Materials Project"]}, "capture_of_a_carrier": {"charge_before": 1, "captures": "electron", "zero_phonon_line_eV": 1.23, "relaxation_energy_eV": 0.66, "mean_phonon_energy_meV": 14, "huang_rhys_factor": 47.4, "classical_barrier_to_nonradiative_capture_eV": 0.12, "emission_peak_if_radiative_eV": 0.57, "emission_width_at_300_K_eV": 0.44}}, "structure": {"cell": {"a": 7.187, "b": 8.158, "c": 12.392, "beta": 124.15}, "sites": [["Ba", "4e", 0.207, 0.1025, 0.2495], ["As", "4e", 0.1257, 0.614, 0.067], ["Se", "4e", 0.1269, 0.1938, 0.9536], ["Se", "4e", 0.2936, 0.7083, 0.965], ["Se", "4e", 0.3602, 0.5047, 0.2722]], "relaxed_in": "r²SCAN+rVV10", "starting_structure": "a calculated one from the Alexandria database"}, "ground_state": {"method": "r²SCAN+rVV10", "program": "our DFT code", "energy_above_hull_meV_per_atom": 11, "magnetic_order": "none"}, "notes_on_the_results": {"notes": ["Aligned by the mean electrostatic potential, HSE06's valence-band top lies 0.28 eV below r²SCAN+rVV10's, and its conduction-band bottom 0.29 eV above r²SCAN+rVV10's, whose gap is 1.84 eV with the supercell's settings. Unless it is said below, a deep level stays put while those edges move, so its depth changes by that edge's shift.", "The level (+1/−1) takes more than one electron at once, but there the charge 0 lies 0.00 eV higher, so near that a negative U isn't shown.", "At a charge of +1, it has 1 As at 2.54 Å, where Se had 1 As at 2.30 Å. At a charge of −1, it has 1 As at 3.11 Å, 3 Ba at 3.26 to 3.34 Å and 3 Se at 3.30 to 3.53 Å, where Se had 1 As at 2.30 Å and 3 Ba at 3.34 to 3.46 Å, and lies 0.6 Å off the site, and one Se atom has moved 0.9 Å away from the defect's site.", "These energies put the crystal 11 meV per atom above its competing phases of other formulas, which is within the functional's error, so it is taken as level with them, which narrows the chemical potentials' range or fixes them.", "At a charge of +1 the defect can capture an electron from the conduction-band bottom, which frees 1.23 eV. The atoms then move, by 7.4 amu^½ Å in mass-weighted distance, and give 0.66 eV to phonons, so the emission peaks at 0.57 eV. Of that relaxation, 0.08 eV is the correction for the cell's size, mostly for the ions' polarisation beyond it. The motion and its forces are only those within the cell. By the forces that set off that motion, the phonons' mean energy is 14 meV, and so the Huang–Rhys factor is 47. That makes the band 0.23 eV wide at half its height in the cold, and 0.44 eV at 300 K. The two states' parabolas cross 0.12 eV up, which is the classical barrier to capture without light. Any error in HSE06's gap passes into these energies. This capture is at the level (+1/0), 1.19 eV above the valence-band top and 1.23 eV below the conduction-band bottom. That isn't among the levels above, since the state at a charge of 0 misses being stable by 0.00 eV where it comes nearest. In that state, with one unpaired electron and 78% of the atoms' spin on one As, one Br and two Se, it has 1 As at 2.86 Å, 3 Ba at 3.30 to 3.44 Å and 1 Se at 3.46 Å, where Se had 1 As at 2.30 Å and 3 Ba at 3.34 to 3.46 Å, and lies 0.3 Å off the site. Stiff modes rule the phonons' mean energy, so the Huang–Rhys factor is a lower bound. The electron is taken from its band's edge, though by this method it first traps itself in this crystal, by perhaps 0.18 eV, which would lower the zero-phonon line by as much. In our tests in GaN, this method's emission peaks were 0.15 to 0.9 eV too low.", "Only the nearest neighbours are listed, so longer bonds may be left out. HSE06 often makes so wide a gap too narrow, by a few tenths of an eV or, in the widest, by over 2 eV, so levels may lie further from one edge or both than is given, and one just inside the true gap may be missed. The edges' error also passes into the formation energies of charged states, and of those with a shallow or localised carrier."], "on_the_method": {"known_error": "Twenty donors' levels were 0.15 eV from measured ones on average, but the seven deeper than 0.1 eV were 0.4 off and the worst 1.4; formation energies were 0.5 eV off for Schottky and Frenkel pairs, nearly all in halides, and a like calculation of neutral oxygen vacancies was 0.8 eV off."}}, "run_times": {"this_property": ["Our DFT code, r²SCAN single point (20 atoms, 24 k-points): 21 s on 4 vCPUs (AMD EPYC).", "Our DFT code, r²SCAN single point (20 atoms, 72 k-points): 15 s on 16 vCPUs (AMD EPYC).", "Our DFT code, r²SCAN single point with band energies, 4 runs (20 atoms): from 12 s (36 k-points, bands at 4 k-points) to 21 s (24 k-points, bands at 36 k-points) on 16 vCPUs (AMD EPYC), summing to 71 s.", "Our DFT code, HSE06 single point with band energies (20 atoms, 24 k-points, bands at 5 k-points): 5.6 min on 32 vCPUs (AMD EPYC).", "Our DFT code, r²SCAN DFPT Γ-point phonons, permittivity and Born charges with their ground state (20 atoms, 24 k-points, further k-points of its own for the field's response): 2.4 min on 16 vCPUs (AMD EPYC).", "pydefect, finite-size charge corrections, 13 runs: 2 to 4 s each on 4 vCPUs (AMD EPYC), summing to 31 s.", "Its runs, timed or not, include those on the perfect crystal, and any on an element, but not those behind its hull of competing phases."]}}